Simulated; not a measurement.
{"formula": "SrIrSb", "space_group": "Pnma", "property": "Bader charges", "method": {"name": "r²SCAN, with Bader's analysis of the density", "program": "our DFT code", "known_error": "In our tests on over 100 crystals, our DFT code's and VASP's mean charges of an element differed by 0.01 e in the median, and by about 0.3 e at most, in perchlorates, where our DFT code's match a calculation with all the electrons."}, "notes": ["A Bader charge is not an oxidation state: in a salt it's usually smaller, and in an alloy it also counts how the atoms share the space.", "Our own script averages the atoms' charges, and gives any maximum of the density on a bond between two like atoms of a non-metal or metalloid to those atoms.", "Electrons between the atoms, as in an electride, count as an atom's unless the density has a maximum there.", "The values leave out spin–orbit coupling."], "caution": "The crystal's structure or ground state is in some doubt; see the notes after the results.", "values": {"mean_charges_e": {"Sr": 1.34, "Ir": -1.29, "Sb": -0.05}, "mean_basin_volumes_Å3": {"Sr": 17.9, "Ir": 27.6, "Sb": 24.8}}, "structure": {"cell": {"a": 7.712, "b": 4.683, "c": 7.784}, "sites": [["Sr", "4c", 0.0154, 0.25, 0.1851], ["Ir", "4c", 0.3114, 0.25, 0.9023], ["Sb", "4c", 0.1717, 0.25, 0.5835]], "relaxed_in": "r²SCAN", "starting_structure": "a calculated one from the Alexandria database"}, "ground_state": {"method": "r²SCAN", "program": "our DFT code", "energy_above_hull_meV_per_atom": 122, "magnetic_order": "none"}, "notes_on_the_results": {"notes": ["The remaining notes are on the crystal's structure and ground state.", "Another structure of this formula, one built by analogy with a form of SrIrP, in space group P2_13, lies 31 meV per atom below the crystal."]}, "run_times": {"this_property": ["Our DFT code, r²SCAN single point with Bader charges (12 atoms, 320 k-points): 24 s on 16 vCPUs (Intel Xeon)."]}}